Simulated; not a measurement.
{"formula": "Y3ScIn12", "space_group": "P4/mmm", "property": "Bader charges", "method": {"name": "r²SCAN, with Bader's analysis of the density", "program": "our DFT code", "known_error": "In our tests on over 100 crystals, our DFT code's and VASP's mean charges of an element differed by 0.01 e in the median, and by about 0.3 e at most, in perchlorates, where our DFT code's match a calculation with all the electrons."}, "notes": ["Sites are numbered by element in the order of the structure's list, and are given only where an element's atoms differ by 0.05 e or more.", "A Bader charge is not an oxidation state: in a salt it's usually smaller, and in an alloy it also counts how the atoms share the space.", "Our own script averages the atoms' charges, and gives any maximum of the density on a bond between two like atoms of a non-metal or metalloid to those atoms.", "Electrons between the atoms, as in an electride, count as an atom's unless the density has a maximum there."], "structure": {"cell": {"a": 4.585, "c": 18.319}, "sites": [["Y", "1a", 0, 0, 0], ["Y", "2g", 0, 0, 0.2539], ["Sc", "1b", 0, 0, 0.5], ["In", "1c", 0.5, 0.5, 0], ["In", "1d", 0.5, 0.5, 0.5], ["In", "2h", 0.5, 0.5, 0.2522], ["In", "4i", 0, 0.5, 0.1267], ["In", "4i", 0, 0.5, 0.3806]], "relaxed_in": "r²SCAN", "starting_structure": "a calculated one from the Alexandria database"}, "values": {"mean_charges_e": {"Y": 1.46, "Sc": 1.38, "In": -0.48}, "charges_of_unlike_sites_e": {"In1": -0.49, "In2": -0.42, "In3": -0.5, "In4": -0.48, "In5": -0.48}, "mean_basin_volumes_Å3": {"Y": 17.2, "Sc": 13.4, "In": 26.7}}, "ground_state": {"method": "r²SCAN", "program": "our DFT code", "energy_above_hull_meV_per_atom": 1, "magnetic_order": "none"}, "run_times": {"this_property": ["Our DFT code, r²SCAN single point with Bader charges (16 atoms, 600 k-points): 17 s on 16 vCPUs (AMD EPYC)."]}}